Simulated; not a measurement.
{"title": "Selective deposition: a molecule's loss from a full layer of OctPO₃H₂ [octylphosphonic acid] on bare TiN(100), by H₂ [hydrogen]", "notation": "A star marks what is bound to the surface. Where an atom or a bond is called the face's, it may be the layer's.", "scope": "Only a few sorts of loss were searched, and “the by-product” is whatever leaves the layer. The co-reactant has to react within the layer. Any that splits elsewhere on the metal and diffuses in is left out. No other isomer of what leaves was searched.", "series": [{"series": "Selective deposition: a molecule's loss from a layer of OctPO₃H₂ [octylphosphonic acid] on each surface, by H₂ [hydrogen]", "what_changes": "the surface"}, {"series": "Selective deposition: a molecule's loss from a layer of each inhibitor on bare TiN(100), by H₂ [hydrogen]", "what_changes": "the inhibitor"}, {"series": "Selective deposition: a molecule's loss from a layer of OctPO₃H₂ [octylphosphonic acid] on bare TiN(100), by each co-reactant", "what_changes": "the co-reactant"}], "method": {"slab": "The slab was cut from the bulk crystal, with 4 atomic layers. The lowest 2 are held at the bulk's places. Its pattern was then repeated in a wider cell. It carries a layer of PC₈H₁₈O₃ from OctPO₃H₂, held by O–Ti bonds (OctPO₃H₂ → PC₈H₁₈O₃* + ½ H₂), with 9 in the cell, or 5.0 per nm². Learned potentials proposed that packing, and it's full by our own criterion. For each sort of loss up to three molecules were tried, from the half that the potential finds better held (or the nearest pairs, for a disulfide), and the easiest is given. A weaker one may go sooner, and the last ones later. For this record DFT relaxed all but the 80 held atoms of the slab's 430 (Ti₈₀P₉C₇₂H₁₆₂N₈₀O₂₇), in a periodic cell of 13.36 by 13.36 Å at 90° (1.78 nm²) that is 35 Å high.", "dft": "Plane-wave PAW DFT, with a cutoff of 540 eV (around which the plane waves fade out), a 2×2 mesh of k-points shifted from Γ by 0.5 and 0.5 of a step, Gaussian smearing of 0.2 eV and a dipole correction. Each gas is one molecule in a box, at the same cutoff. Structures were converged on r²SCAN+rVV10's own forces, to 0.03 eV/Å unless a doubt says otherwise, by our optimiser, in which a learned potential only chooses the next point. Each energy is then a single point with a search for lower electronic states, magnetic ones included. The values in optB88-vdW, rev-vdW-DF2 and RPBE are such single points on r²SCAN+rVV10's structures, and not those methods' own minima or saddles. RPBE has no dispersion term, so can put a state that dispersion binds, as it does a large adsorbed molecule, far too high.", "search_for_poses": "The bound state is the lowest unreacted one that the searches for reactions met, so only places near the reacting sites were tried.", "search_for_reactions": "The sorts of reaction were chosen by rule, from the molecule's groups and the face's sites. Each was searched with the potential PET-MAD (PET-MAD-S 1.6, learned from r²SCAN without spin), with D3(BJ) added, from many docked starts at a few sites of each kind, by climbing from half-made bonds and by driving them. DFT followed the likeliest paths of the likeliest sorts, going by their tops and by how firmly their products are held. A product is its own path's, and a lower one may lie at another site. A saddle has a negative curvature in DFT, and was followed down on both sides. No barrier was searched for between the gas, the bound state and a path's own start. A lower path, or another reaction altogether, may exist.", "warnings": "The optimiser's points go through the program's interface for dynamics, which can warn of a trajectory's energy whenever the search jumps to an unrelated structure. A real change of electronic state at a given structure shows against its single point, and is then listed as a doubt.", "states": "All of these are r²SCAN+rVV10's, unless a key names another method. An atom's number is its place in the cell, and a bonded neighbour is any atom within about 1.3 times the sum of the covalent radii, which at a saddle can be a mere contact. Energies count from the surface before the step, with any arriving gas far away. An imaginary wavenumber is from DFT's curvature along a direction that the optimiser's model gave, so its size is a lower limit. Where a molecule has no bound empty level, its LUMO is a state of its box. A d band's centre is taken from 10 eV below the Fermi level to 5 eV above. The dipole is the whole cell's, and is positive where its positive end is on top. Lists of vibrations hold the other atoms still, and so can give a smaller imaginary one. Positions are those of the molecule and the atoms that hold it, with the vacuum along +z."}, "known_errors": ["This method's transition states missed our check against measurements: r²SCAN+rVV10 put 18 of 19, mostly of small molecules on silicon and metals, lower against the gas than experiments do, and was off by 0.38 eV on average (76% of their mean size, or 3.7 decades in a rate at 250 °C), and rev-vdW-DF2 by 0.30 eV (59%). A second check judged r²SCAN+rVV10's mean errors by pass marks that we fixed beforehand. Its measurements are mostly of small molecules, and its desorptions mostly of weakly bound ones, near 200 K. The 55 free-energy barriers to desorption from metals were 22% off, mostly too high, which passes, but is no better than guessing one value for all (rev-vdW-DF2 was 30% off, mostly too low, and misses). Without Au and Ag r²SCAN+rVV10's error is 32%, which would miss. The 31 on bare oxides and graphite were 18% off, which passes (rev-vdW-DF2 was 29% off, and misses). The 20 prefactors of desorption were 1.5 decades off, mostly too high, which only just passes, but is no better than guessing one value for all. The 16 free-energy barriers to a first reaction on metals were 26% off, mostly too low, which misses (rev-vdW-DF2 was 26% off, mostly too low, and misses). The 14 free-energy barriers to a layer's decomposition on metals were 51% off, mostly too high, which misses, and is no better than guessing one value for all (rev-vdW-DF2 was 50% off, and misses). The worst was four times too high, in a perfect layer that left its fragments no free site, and 3 more layers gave no value. The 10 chances that a precursor reacts at a collision were 4.2 decades off, too high in 8, which misses, and is no better than guessing one value for all (rev-vdW-DF2 was 4.0 decades off, too high in 8, and misses). About half of those references are our estimates from the dose that saturates a face, whereas the calculation is for its best site. The 12 chances that H₂ or CH₄ reacts at a collision with a metal were 1.6 decades off, too high in 12, which passes (rev-vdW-DF2 was 1.0 decades off, too high in 10, and passes). The 43 full layers' densities were 27% off, which misses. On metals the outcome was right for 42 of 43 molecules that react on heating, and 18 of 27 that leave whole, which misses. Another 5 of its slowest cases hadn't ended. No rate was checked for a precursor of Mo, Ru or Hf, on a native oxide, or for any precursor on a layer.", "Outside the rates, energies are electronic ones, extrapolated to no smearing, with no zero-point, thermal or entropy terms and no spin–orbit coupling. They hold for this slab and coverage, and the slab's size wasn't varied for this case.", "The layer is one small, perfect patch, and its neighbours' rearranging adds noise to every energy. A molecule beside a gap, a step or an earlier loss may go much sooner. One that has made further bonds to the face or to its neighbours, which this layer leaves out, may go much later.", "These are calculated steps on ideal slabs, and no forecast of whether or where a film grows, even where the methods agree. A rule that we built on such steps called 22 of 50 published cases of selective deposition rightly (44%), where always saying “no selectivity” gets 25."], "binding": {"value": {"quantity": "adsorption energy, which is negative where it binds. With its sign turned it's the barrier to desorption, if none lies in the way of adsorption", "eV": {"r²SCAN+rVV10": -0.24, "optB88-vdW": -0.08, "rev-vdW-DF2": -0.07, "RPBE": 0.43}, "agreement": "The slab's 3 methods with dispersion agree on the sign, and span 0.17 eV, or 71% of r²SCAN+rVV10's value. RPBE, without dispersion, has the opposite sign to r²SCAN+rVV10."}, "held_by": "no bond or hydrogen bond, going by distances", "shortest_distances_Å": {"its H to the face's Ti": 2.19}, "states": {"the surface alone": {"bonded_neighbours_Å": {"Ti136": "N116 1.98, N141 2.08, N153 2.10, N154 2.10, N142 2.10"}, "bader_charges_e": {"Ti136": 1.89}, "work_function_eV": 3.12, "d_band_centres_from_the_fermi_level_eV": {"Ti136": 0.51}, "dipole_e_Å": -0.63}, "the free molecule": {"bonded_neighbours_Å": {"H431": "H432 0.74", "H432": "H431 0.74"}, "bader_charges_e": {"H431": 0.0, "H432": 0.0}, "homo_lumo_gap_eV": {"r²SCAN+rVV10": 10.91}}, "the bound molecule": {"bonded_neighbours_Å": {"Ti136": "N116 2.02, N154 2.09, N142 2.10, N141 2.11, N153 2.11", "H431": "H432 0.76", "H432": "H431 0.76"}, "bader_charges_e": {"Ti136": 1.88, "H431": 0.0, "H432": 0.0, "sum over the atoms from the gas": 0.0}, "work_function_eV": 3.11, "dipole_e_Å": -0.62}}, "vibrations": {"method": "r²SCAN+rVV10, harmonic, with imaginary wavenumbers written as negative", "moving_atoms": "H2", "zero_point_energy_less_the_reactants_eV": 0.14, "wavenumbers_per_cm": [4128, 929, 551, 388, 356, 299]}, "positions_Å": "N116 6.68 6.68 10.22; Ti136 6.69 6.69 12.24; N141 6.00 4.70 12.31; N142 8.68 6.03 12.33; N153 4.69 7.33 12.28; N154 7.36 8.68 12.33; H431 6.90 6.60 14.48; H432 6.82 7.34 14.33"}, "reactions": [{"sort": "the group's replacement by the co-reactant", "equation": "C₈H₁₈O₃P* + H₂ → OctPO₃H₂ + H*", "reacting_bonds": {"where_the_path's_search_began": "at a Ti atom bonded to five N and one O, for the first molecule that was tried", "bonds_to_form": ["H432–O380"], "bonds_to_break": ["H431–H432"], "pairs_that_the_search_drew_together": ["H431–Ti130"], "bonds_free_to_break_or_stay": ["O380–Ti130", "O381–Ti129"]}, "outcome": "One saddle was found on the path.", "doubts": ["Some of these results are doubtful; see the notes after them."], "values": [{"quantity": "barrier, from the bound molecule to the highest saddle", "eV": {"r²SCAN+rVV10": 1.65, "optB88-vdW": 1.66, "rev-vdW-DF2": 1.61, "RPBE": 1.56}, "agreement": "The slab's 3 methods with dispersion span 0.05 eV, or 3% of r²SCAN+rVV10's value."}, {"quantity": "energy of the highest saddle, from the reactants apart", "eV": {"r²SCAN+rVV10": 1.41, "optB88-vdW": 1.58, "rev-vdW-DF2": 1.54, "RPBE": 1.99}, "agreement": "The slab's 3 methods with dispersion agree on the sign, and span 0.17 eV, or 12% of r²SCAN+rVV10's value. RPBE, without dispersion, has the same sign as r²SCAN+rVV10."}, {"quantity": "reaction energy with all the products on the surface, from the reactants apart", "eV": {"r²SCAN+rVV10": 1.14, "optB88-vdW": 1.29, "rev-vdW-DF2": 1.25, "RPBE": 1.87}, "agreement": "The slab's 3 methods with dispersion agree on the sign, and span 0.15 eV, or 13% of r²SCAN+rVV10's value. RPBE, without dispersion, has the same sign as r²SCAN+rVV10."}, {"quantity": "reaction energy with the by-product in the gas, from the reactants apart", "eV": {"r²SCAN+rVV10": 4.43, "optB88-vdW": 4.82, "rev-vdW-DF2": 4.13, "RPBE": 0.35}, "agreement": "The slab's 3 methods with dispersion agree on the sign, and span 0.69 eV, or 16% of r²SCAN+rVV10's value. RPBE, without dispersion, has the same sign as r²SCAN+rVV10."}, {"quantity": "desorption energy of the by-product, which includes the surface's relaxation afterwards, with no barrier searched for", "eV": {"r²SCAN+rVV10": 3.3, "optB88-vdW": 3.53, "rev-vdW-DF2": 2.88, "RPBE": -1.52}, "agreement": "The slab's 3 methods with dispersion agree on the sign, and span 0.65 eV, or 20% of r²SCAN+rVV10's value. RPBE, without dispersion, has the opposite sign to r²SCAN+rVV10."}], "states": [{"state": "the path's start", "is": "a minimum", "energy_eV": -0.24, "lengths_Å": {"H432–O380": 2.48, "H431–H432": 0.76, "H431–Ti130": 3.79, "O380–Ti130": 2.02, "O381–Ti129": 1.99}, "bonded_neighbours_Å": {"Ti129": "O381 1.99, N147 2.10, N159 2.10, N109 2.13, N153 2.13, N160 2.13", "Ti130": "O380 2.02, N148 2.10, N154 2.12, N160 2.13, N153 2.13, N110 2.13", "O380": "P379 1.52, Ti130 2.02", "O381": "P379 1.52, Ti129 1.99", "H431": "H432 0.76", "H432": "H431 0.76"}, "bader_charges_e": {"Ti129": 2.01, "Ti130": 2.0, "O380": -1.5, "O381": -1.5, "H431": 0.0, "H432": 0.0, "sum over the atoms from the gas": 0.0}, "work_function_eV": 3.11, "dipole_e_Å": -0.62}, {"state": "the saddle", "is": "a saddle", "energy_eV": 1.41, "lengths_Å": {"H432–O380": 0.97, "H431–H432": 3.45, "H431–Ti130": 3.43, "O380–Ti130": 2.23, "O381–Ti129": 2.06}, "angles_deg": {"H431–H432–O380": 50, "Ti130–O380–H432": 110}, "imaginary_wavenumber_per_cm": 265, "bonded_neighbours_Å": {"Ti129": "O381 2.06, N109 2.08, N159 2.10, N147 2.10, N160 2.12, N153 2.13", "Ti130": "N110 2.03, N153 2.10, N148 2.11, N154 2.11, N160 2.12, O380 2.23", "O380": "H432 0.97, P379 1.62, Ti130 2.23", "O381": "P379 1.49, Ti129 2.06", "H431": "Ti136 1.74", "H432": "O380 0.97"}, "bader_charges_e": {"Ti129": 1.98, "Ti130": 1.91, "O380": -1.43, "O381": -1.52, "H431": -0.49, "H432": 0.64}, "work_function_eV": 2.94, "dipole_e_Å": -0.46, "other_bonds_since_the_reactants": "Ti136–H431 formed"}, {"state": "the path's end", "is": "a minimum", "energy_eV": 1.14, "lengths_Å": {"H432–O380": 1.04, "H431–H432": 4.17, "H431–Ti130": 3.4, "O380–Ti130": 2.23, "O381–Ti129": 2.04}, "bonded_neighbours_Å": {"Ti129": "O381 2.04, N109 2.09, N159 2.10, N147 2.10, N160 2.12, N153 2.13", "Ti130": "N110 2.04, N153 2.10, N154 2.10, N148 2.11, N160 2.14, O380 2.23", "O380": "H432 1.04, P379 1.60, Ti130 2.23", "O381": "P379 1.49, Ti129 2.04", "H431": "Ti136 1.74", "H432": "O380 1.04"}, "bader_charges_e": {"Ti129": 1.99, "Ti130": 1.92, "O380": -1.47, "O381": -1.52, "H431": -0.49, "H432": 0.66}, "work_function_eV": 3.03, "dipole_e_Å": -0.55, "other_bonds_since_the_reactants": "Ti136–H431 formed"}, {"state": "the surface after the step", "is": "a minimum", "lengths_Å": {"H431–Ti130": 3.43}, "bonded_neighbours_Å": {"Ti129": "N109 1.97, N147 2.09, N159 2.09, N160 2.10, N153 2.10", "Ti130": "N110 1.98, N153 2.09, N148 2.10, N160 2.10, N154 2.11", "H431": "Ti136 1.74"}, "bader_charges_e": {"Ti129": 1.89, "Ti130": 1.88, "H431": -0.49}, "work_function_eV": 3.19, "dipole_e_Å": -0.7, "other_bonds_since_the_reactants": "Ti136–H431 formed"}, {"state": "the leaving gas", "is": "a molecule of PC₈H₁₉O₃", "lengths_Å": {"H432–O380": 0.96}, "bonded_neighbours_Å": {"O380": "H432 0.96, P379 1.60", "O381": "P379 1.47", "H432": "O380 0.96"}, "bader_charges_e": {"O380": -1.4, "O381": -1.54, "H432": 0.61}, "homo_lumo_gap_eV": {"r²SCAN+rVV10": 6.67}}], "vibrations_at_its_top": {"method": "r²SCAN+rVV10, harmonic, with imaginary wavenumbers written as negative", "moving_atoms": "C8H20O4P", "zero_point_energy_less_the_reactants_eV": 0.16, "wavenumbers_per_cm": [3681, 3097, 3086, 3078, 3054, 3043, 3037, 3032, 3022, 3010, 3008, 3005, 3001, 2992, 2989, 2982, 2977, 2975, 2695, 1601, 1497, 1492, 1489, 1484, 1473, 1467, 1462, 1461, 1440, 1397, 1389, 1386, 1373, 1347, 1336, 1333, 1322, 1319, 1308, 1287, 1286, 1256, 1244, 1220, 1204, 1192, 1138, 1087, 1078, 1077, 1062, 1054, 1027, 1022, 1011, 1002, 990, 934, 909, 900, 863, 847, 841, 787, 773, 749, 742, 736, 596, 532, 492, 488, 474, 465, 434, 404, 386, 338, 333, 329, 295, 263, 235, 220, 195, 187, 177, 175, 148, 140, 139, 117, 107, 99, 96, 70, 65, 38, -267]}, "positions_Å": {"the saddle": "N109 2.67 8.02 10.25; N110 5.34 9.35 10.22; Ti129 2.67 8.02 12.33; Ti130 5.35 9.34 12.25; Ti136 6.69 6.70 12.41; N147 1.99 6.03 12.31; N148 6.02 11.34 12.29; N153 4.69 7.34 12.28; N154 7.35 8.68 12.31; N159 0.68 8.67 12.30; N160 3.34 10.03 12.32; C371 8.14 7.81 24.75; C372 7.46 7.14 23.57; C373 7.24 8.07 22.39; C374 6.59 7.38 21.20; C375 6.30 8.31 20.03; C376 5.64 7.60 18.86; C377 5.25 8.55 17.73; C378 4.54 7.79 16.61; P379 3.90 8.78 15.30; O380 5.19 9.31 14.47; O381 2.98 8.07 14.37; O382 3.22 10.02 15.95; H383 7.55 8.65 25.12; H384 8.30 7.12 25.58; H385 9.12 8.21 24.46; H386 8.06 6.28 23.24; H387 6.50 6.73 23.89; H388 8.20 8.51 22.08; H389 6.61 8.92 22.70; H390 7.24 6.56 20.86; H391 5.65 6.91 21.52; H392 7.23 8.79 19.70; H393 5.65 9.13 20.38; H394 4.73 7.09 19.21; H395 6.30 6.82 18.47; H396 4.60 9.34 18.12; H397 6.15 9.04 17.34; H398 5.22 7.07 16.14; H399 3.68 7.24 17.00; H400 2.47 10.36 15.35; H431 6.67 6.82 14.15; H432 5.69 10.05 14.85", "the surface after the step": "N109 2.67 8.02 10.24; N110 5.34 9.35 10.23; Ti129 2.67 8.02 12.21; Ti130 5.34 9.34 12.22; Ti136 6.68 6.71 12.42; N147 2.00 6.04 12.29; N148 6.02 11.32 12.28; N153 4.67 7.37 12.32; N154 7.35 8.68 12.31; N159 0.68 8.66 12.29; N160 3.35 10.00 12.35; H431 6.64 6.83 14.16"}, "notes_on_the_results": {"doubts": ["At the saddle none of the step's own bonds is clearly forming or breaking: each is either well beyond a bond's length or little changed by the unstable mode, in which H432 moves most. So it's either a very loose saddle or that of another motion on the way, such as a group's turning. Values that rest on it are this path's, and a better path may lie lower."]}}], "rates": {"about": "Rates are by transition-state theory, from each named method's energies on r²SCAN+rVV10's structures, with a value for each temperature. The spread is the range of the methods' logarithms. rev-vdW-DF2 and optB88-vdW are close kin, so their agreement shows little. Gases are ideal, with their translation, rigid rotation, symmetry number and spin. Calculated vibrations are r²SCAN+rVV10's harmonic ones, of the whole molecule and of the surface's light atoms that it engages. A small imaginary one counts as real, and any under 50 cm⁻¹ is raised to that. Every site is taken to cover 0.2 nm², to match the calculated one, to ignore its neighbours and to trap each molecule that strikes it while it's empty. Desorption follows from that by detailed balance. “At once” marks a constant over kT/h, about 10¹³ s⁻¹, where this theory fails and no spread is given. A reaction's rate is how fast an unreacted site is converted for good, if that were its only reaction. A layer's group that leaves as a molecule counts as lost only once it's in the gas. The rate includes the wait for a molecule, so it can't exceed the collisions, and methods that all reach that limit may still differ on the barrier. Tunnelling, other conformers and a weakly bound molecule's free gliding are left out, so the spread isn't the whole error. These are single steps on an ideal face, and not rates of growth.", "celsius": [150, 250, 350, 450], "gas_pressure_Pa": 10, "log10_collisions_with_a_site_per_second": [5.3, 5.2, 5.2, 5.1], "the_whole_molecule": {"vibrations": "calculated", "entropy_of_adsorption_J_per_mol_K_at_250_C_and_1_bar": -112, "desorption": {"log10_rate_constant_per_second": {"r²SCAN+rVV10": ["at once", "at once", "at once", "at once"], "rev-vdW-DF2": ["at once", "at once", "at once", "at once"], "optB88-vdW": ["at once", "at once", "at once", "at once"]}}, "log10_share_of_sites_taken_if_it_did_not_react": {"r²SCAN+rVV10": [-8.1, -8.4, -8.6, -8.8], "rev-vdW-DF2": [-10.0, -10.0, -10.0, -9.9], "optB88-vdW": [-10.0, -10.0, -9.9, -9.9], "spread": [1.9, 1.6, 1.4, 1.1]}}, "reactions": [{"equation": "C₈H₁₈O₃P* + H₂ → OctPO₃H₂ + H*", "vibrations": "calculated", "over_its_transition_state_from_the_bound_molecule": {"log10_prefactor_per_second_at_250_C": 12.5, "arrhenius_activation_energy_eV_at_250_C": {"r²SCAN+rVV10": 1.66, "rev-vdW-DF2": 1.62, "optB88-vdW": 1.67}, "log10_rate_constant_per_second": {"r²SCAN+rVV10": [-7.3, -3.5, -1.0, 0.9], "rev-vdW-DF2": [-6.9, -3.2, -0.7, 1.1], "optB88-vdW": [-7.4, -3.6, -1.0, 0.8], "spread": [0.5, 0.4, 0.3, 0.3]}}, "log10_reverse_rate_constant_per_second": {"r²SCAN+rVV10": [10.0, 10.7, 11.2, 11.5], "rev-vdW-DF2": [9.8, 10.5, 11.0, 11.4], "optB88-vdW": [9.8, 10.5, 11.0, 11.4], "spread": [0.2, 0.2, 0.2, 0.1]}, "desorption_of_its_by_product": {"log10_prefactor_per_second_at_250_C": 23.6, "arrhenius_activation_energy_eV_at_250_C": {"r²SCAN+rVV10": 3.26, "rev-vdW-DF2": 2.84, "optB88-vdW": 3.49}, "log10_rate_constant_per_second": {"r²SCAN+rVV10": [-15.2, -7.8, -2.8, 0.9], "rev-vdW-DF2": [-10.2, -3.7, 0.6, 3.8], "optB88-vdW": [-18.0, -10.0, -4.7, -0.8], "spread": [7.8, 6.3, 5.3, 4.6]}}, "log10_chance_that_a_colliding_molecule_reacts_before_it_leaves": {"r²SCAN+rVV10": [-45.8, -35.6, -28.7, -23.7], "rev-vdW-DF2": [-42.2, -32.6, -26.2, -21.5], "optB88-vdW": [-50.4, -39.3, -31.8, -26.4], "spread": [8.2, 6.7, 5.6, 4.9]}, "log10_rate_per_site_per_second": {"r²SCAN+rVV10": [-40.6, -30.4, -23.5, -18.5], "rev-vdW-DF2": [-36.9, -27.4, -21.0, -16.4], "optB88-vdW": [-45.2, -34.1, -26.6, -21.2], "spread": [8.3, 6.7, 5.6, 4.8]}}]}, "run_times": ["r²SCAN+rVV10 relaxation, with the learned potential PET-MAD choosing the steps, 6 runs (401 to 432 atoms): 272 to 1,506 s each on 32 vCPUs (AMD EPYC, Intel Xeon).", "r²SCAN+rVV10 single point, with a search for lower electronic states, 9 runs (401 to 432 atoms): 1,066 to 3,961 s each on 32 vCPUs (AMD EPYC, Intel Xeon).", "r²SCAN+rVV10 relaxation of a molecule in the DFT code, with the learned potential PET-MAD choosing the steps (2 atoms): 13 s on 8 vCPUs (AMD EPYC).", "r²SCAN+rVV10 single point of a molecule in the DFT code, with a search for lower electronic states (2 atoms): 18 s on 8 vCPUs (AMD EPYC).", "search for the step's paths with the learned potential PET-MAD and D3(BJ) (432 atoms): 14,555 s on 32 vCPUs (AMD EPYC).", "r²SCAN+rVV10 search for saddles and their ends in the DFT code, with the learned potential PET-MAD choosing the steps (432 atoms): 6,490 s on 32 vCPUs (Intel Xeon).", "r²SCAN+rVV10 relaxation of a molecule in the DFT code, with the learned potential PET-MAD choosing the steps (31 atoms): 114 s on 16 vCPUs (Intel Xeon).", "r²SCAN+rVV10 single point of a molecule in the DFT code, with a search for lower electronic states (31 atoms): 107 s on 16 vCPUs (Intel Xeon).", "anneals by molecular dynamics, and relaxations with a learned potential, and not DFT (401 atoms): 99 s on one shared H100.", "rev-vdW-DF2 single point of a molecule in the DFT code, with a search for lower electronic states (2 atoms): 10 s on 8 vCPUs (AMD EPYC).", "optB88-vdW single point of a molecule in the DFT code, with a search for lower electronic states (2 atoms): 10 s on 8 vCPUs (AMD EPYC).", "RPBE single point of a molecule in the DFT code, with a search for lower electronic states (2 atoms): 6 s on 8 vCPUs (AMD EPYC).", "rev-vdW-DF2 single point of a molecule in the DFT code, with a search for lower electronic states (31 atoms): 34 s on 16 vCPUs (AMD EPYC).", "optB88-vdW single point of a molecule in the DFT code, with a search for lower electronic states (31 atoms): 78 s on 16 vCPUs (Intel Xeon).", "RPBE single point of a molecule in the DFT code, with a search for lower electronic states (31 atoms): 19 s on 16 vCPUs (AMD EPYC).", "rev-vdW-DF2 single point, with a search for lower electronic states (430 atoms): 443 s on 32 vCPUs (AMD EPYC).", "optB88-vdW single point, with a search for lower electronic states (430 atoms): 1,544 s on 32 vCPUs (Intel Xeon).", "RPBE single point, with a search for lower electronic states (430 atoms): 1,458 s on 32 vCPUs (Intel Xeon).", "rev-vdW-DF2 single points on 4 structures in the DFT code, with a search for lower electronic states (432 atoms): 5,038 s on 32 vCPUs (Intel Xeon).", "optB88-vdW single points on 4 structures in the DFT code, with a search for lower electronic states (432 atoms): 6,656 s on 32 vCPUs (Intel Xeon).", "RPBE single points on 4 structures in the DFT code, with a search for lower electronic states (432 atoms): 2,273 s on 32 vCPUs (Intel Xeon).", "r²SCAN+rVV10 force constants by finite differences in the DFT code, 17 runs (401 to 432 atoms): 566 to 16,948 s each on 32 vCPUs (AMD EPYC, Intel Xeon).", "r²SCAN+rVV10 force constants by finite differences in the DFT code (2 atoms): 25 s on 8 vCPUs (AMD EPYC).", "r²SCAN+rVV10 force constants by finite differences in the DFT code (31 atoms): 3,728 s on 16 vCPUs (Intel Xeon)."]}